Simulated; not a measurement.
{"formula": "Pd5AlP", "space_group": "P4/mmm", "property": "relaxed structure and formation energy", "method": {"name": "r²SCAN", "program": "dft", "known_error": "On alloys and other crystals with few anions or none in our tests, it missed measured formation enthalpies by 0.05 eV per atom and volumes by 1.5% on average. Its competing phases and elements may have used any of our builds. Put on one zero, their energies agreed within 0.13 meV per atom in nine of ten, but about one magnetic run in fifty ended in another state."}, "notes": ["A learned potential took the relaxation's first steps, and DFT finished it. No distortion of lower symmetry was looked for, except any that an order of spins or orbitals brings, so the crystal may be unstable against one.", "The hull is built from a list of measured and predicted phases of these elements, in the same method. Most of those were relaxed by a learned potential and then loosely by DFT, which in a few left the potential's cell as it was.", "In our tests the cohesive energies of 22 transition metals missed by 0.4 eV per atom on average, and a compound carries its elements' errors in proportion.", "The states at the Fermi level are averaged over about 0.1 eV.", "A label such as Pd1 counts that element's sites, in the structure's order.", "The formation energy is relative to fcc Pd (ferromagnetic in r²SCAN, unlike the real metal; the moments lower that metal by about 10 meV per Pd atom), fcc Al and black P (measured enthalpies usually start from red P or else from white P, which lies higher).", "Our list of phases has no other structure of this formula, so none was compared."], "structure": {"cell": {"a": 3.896, "c": 6.759}, "sites": [["Pd", "1a", 0, 0, 0], ["Pd", "4i", 0, 0.5, 0.289], ["Al", "1c", 0.5, 0.5, 0], ["P", "1b", 0, 0, 0.5]], "relaxed_in": "r²SCAN", "before_relaxation": {"source": "a calculated one, made by putting other elements into a structure from the Materials Project or the Crystallography Open Database and relaxing it with the learned potential PET-OMat", "space_group": "P4/mmm", "cell": {"a": 3.924, "c": 6.822}, "sites": [["Pd", "1a", 0, 0, 0], ["Pd", "4i", 0, 0.5, 0.2897], ["Al", "1c", 0.5, 0.5, 0], ["P", "1b", 0, 0, 0.5]]}}, "values": {"formation_energy_eV_per_atom": -0.677, "energy_above_hull_meV_per_atom": 0, "cohesive_energy_eV_per_atom": 4.6, "band_gap_eV": 0.0, "states_at_fermi_level_per_eV_per_atom": 0.13, "unenhanced_sommerfeld_coefficient_mJ_per_K2_per_mol_of_atoms": 0.31, "density_g_per_cm3": 9.55, "volume_Å3_per_atom": 14.66, "magnetic_order": "none", "dimensions_of_bonding": 3, "is_polar": false, "nearest_neighbours_Å": {"Pd–P": 2.41, "Pd–Al": 2.75}, "neighbours": {"Pd1": "4 Al at 2.75 Å and 8 Pd at 2.76 Å [cuboctahedron]", "Pd2": "2 P at 2.41 Å (108° apart), 7 Pd (4 at 2.75, 2 at 2.76 and 1 at 2.85 Å) and 2 Al at 2.76 Å", "Al": "12 Pd (4 at 2.75 and 8 at 2.76 Å) [cuboctahedron]", "P": "8 Pd at 2.41 Å [PPd₈ cube]"}, "shortest_distances_of_other_pairs_Å": {"Al–Al": 3.9}, "lowest_mixture_of_other_formulas": [{"formula": "Pd3P", "space_group": "Pnma", "share_of_atoms": 0.571, "formation_energy_eV_per_atom": -0.509, "structure_is_from": "the Materials Project"}, {"formula": "Pd2Al", "space_group": "Pnma", "share_of_atoms": 0.429, "formation_energy_eV_per_atom": -0.828, "structure_is_from": "the Materials Project"}], "energy_above_that_mixture_meV_per_atom": -31}, "notes_on_the_results": {"notes": ["The relaxed crystal is itself among the listed phases, one built by analogy with a form of Pd₅GaP.", "No lower state came from starting with parallel spins."]}, "run_times": {"relaxation_and_ground_state": ["The learned potential PET-MAD, first guess at the structure, which DFT may not use (7 atoms): 14 s on 4 vCPUs (AMD EPYC).", "r²SCAN single point, 5 runs (7 atoms): from 7 s (96 k-points, spin-polarised) to 10 s (300 k-points, spin-polarised, light settings) on 4 vCPUs (AMD EPYC), summing to 45 s.", "r²SCAN relaxation (7 atoms, 384 k-points, 6 steps): 14 s on 4 vCPUs (AMD EPYC).", "r²SCAN relaxation (7 atoms, 810 k-points, 4 steps): 7 s on 16 vCPUs (AMD EPYC).", "r²SCAN single point with band energies (7 atoms, 392 k-points, bands at 205 k-points): 17 s on 4 vCPUs (AMD EPYC).", "Together these used 7.9 vCPU-minutes."]}}